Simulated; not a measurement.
{"material": "amorphous Mg₀.₇Y₀.₃O₁.₁₅ on 4H-SiC", "family": "amorphous insulators on GaN and silicon carbide", "design": {"channel": "4H-SiC", "host": "Mg", "guest": "Y", "share": 0.3, "nitrogen": 0}, "what": "one cell of amorphous Mg₀.₇Y₀.₃O₁.₁₅", "formula": "Mg38Y16O62", "method": "Quenched from the melt with the learned potential PET-MAD, which also gave the vibrations, and relaxed with its cell in r²SCAN (our DFT code). The gap with vibrations is from one snapshot, so its difference from the gap at rest is noisy. A gap is at Γ. It passes over one filled level for every 20 anions, and up to as many empty ones that are spread over fewer than ten atoms. The optical permittivity is from r²SCAN in VASP.", "check_against_measurements": {"summary": "Barriers for holes were compared with 18 photoemission values from three groups, mostly of simple oxides on GaN. A change of insulator within one group's values was 0.63 eV off, against 1.03 eV for predicting no change, but among the metal oxides alone it was hardly better than predicting no change. Barriers for electrons failed the same check (1.6 eV off, no better than no change), and oxynitrides, the interface's own dipole and the other properties are unchecked.", "properties": {"barrier for holes": {"bar": "missed, with an error in a change of 0.63 eV, where 0.5 was allowed and predicting no change gives 1.03", "least_change_taken_as_resolved": "0.65 eV"}}, "failed": {"barrier for electrons": "an error in a change of 1.63 eV, against a bar of 0.50 and 1.60 for predicting no change"}}, "known_limit": "Against 12 measured cases on GaN and SiC, ten of this method's conduction edges were within about 0.8 eV, as often high as low. MgO's was about 3 eV too low, and that of an oxide of Al and Ti 1.5 eV too high. So a change in the barrier for electrons between insulators was no better than predicting none.", "caveats": ["By our own rule, a cell is partly crystallised if its cations' strongest Bragg peak is over half a perfect crystal's. Glassy ones have 0.15 to 0.4 of it, and some lie between.", "The hybrid's gaps of these glasses can miss those of real films by about 2 eV either way. Silica's is 9.9 eV against a measured 8.9 (Afanas'ev and Stesmans, 2000), and MgO's barriers on GaN are 2.3 eV for holes and 0.1 for electrons, against a measured 1.2 and 2.8 (Supardan and colleagues, 2019)."], "quench_ps": 14.4, "partly_crystallised": false, "density_g_cm3": 3.767, "optical_permittivity_zz": 3.244, "gap_ev": {"r2scan": 3.768, "hse06": 4.712, "dielectric_dependent_pbe0": 5.975, "dielectric_dependent_pbe0_with_vibrations": 5.752}, "cations": {"Mg": {"anions_around": 4.632, "median_bond_angstrom": 2.024}, "Y": {"anions_around": 6.062, "median_bond_angstrom": 2.268}}, "largest_force_left_ev_angstrom": 0.013, "structure_from_learned_potential": {"lattice_angstrom": [[11.413, 0.0, 0.0], [0.0, 11.413, 0.0], [0.0, 0.0, 11.413]], "sites_fractional": [["Mg", 0.6225, 0.1318, 0.3612], ["O", 0.3858, 0.8047, 0.1314], ["O", 0.6092, 0.3944, 0.161], ["Y", 0.6638, 0.2486, 0.6075], ["O", 0.0944, 0.6718, 0.9604], ["O", 0.4512, 0.0007, 0.0024], ["Mg", 0.7687, 0.7824, 0.9673], ["Mg", 0.455, 0.9398, 0.5113], ["O", 0.6117, 0.4227, 0.896], ["Mg", 0.3789, 0.0846, 0.33], ["O", 0.9495, 0.55, 0.736], ["O", 0.7514, 0.6346, 0.582], ["Mg", 0.3371, 0.5917, 0.771], ["Y", 0.2499, 0.4411, 0.2745], ["Y", 0.9656, 0.9948, 0.8943], ["O", 0.8888, 0.4432, 0.0259], ["O", 0.1608, 0.9586, 0.8907], ["Mg", 0.0809, 0.9697, 0.1687], ["Y", 0.5093, 0.7897, 0.9901], ["O", 0.3352, 0.7125, 0.8982], ["Mg", 0.2783, 0.4688, 0.5548], ["Mg", 0.2066, 0.7678, 0.5945], ["O", 0.3376, 0.8752, 0.6364], ["O", 0.5064, 0.1471, 0.2288], ["Mg", 0.7854, 0.2175, 0.8594], ["Mg", 0.5304, 0.258, 0.0946], ["O", 0.4286, 0.9095, 0.3469], ["O", 0.0591, 0.1906, 0.411], ["O", 0.1325, 0.352, 0.915], ["O", 0.3624, 0.3239, 0.5611], ["O", 0.9034, 0.1657, 0.974], ["O", 0.9928, 0.6732, 0.5044], ["Y", 0.5599, 0.5527, 0.5139], ["O", 0.3394, 0.4948, 0.1108], ["Mg", 0.1615, 0.19, 0.2432], ["Mg", 0.2202, 0.3138, 0.7649], ["O", 0.0815, 0.5831, 0.1942], ["O", 0.1334, 0.3532, 0.6224], ["O", 0.7339, 0.0651, 0.2417], ["Mg", 0.4772, 0.7984, 0.6986], ["Mg", 0.7136, 0.368, 0.2963], ["O", 0.8291, 0.6949, 0.1072], ["Mg", 0.0018, 0.7279, 0.0983], ["O", 0.5914, 0.868, 0.5877], ["O", 0.6392, 0.4366, 0.6456], ["O", 0.2491, 0.0916, 0.5337], ["Mg", 0.4795, 0.3312, 0.8411], ["Mg", 0.8954, 0.1404, 0.3483], ["O", 0.3399, 0.4301, 0.8196], ["O", 0.0031, 0.0824, 0.7003], ["Mg", 0.7167, 0.664, 0.2542], ["Mg", 0.2862, 0.8701, 0.259], ["Mg", 0.18, 0.7887, 0.8629], ["Mg", 0.7041, 0.8928, 0.721], ["O", 0.6585, 0.6628, 0.9041], ["Mg", 0.7908, 0.1764, 0.1112], ["O", 0.6688, 0.8874, 0.07], ["O", 0.7949, 0.5186, 0.3024], ["Mg", 0.0443, 0.2533, 0.0283], ["Mg", 0.7045, 0.7846, 0.4913], ["Mg", 0.5768, 0.0231, 0.13], ["O", 0.4933, 0.1132, 0.4837], ["Mg", 0.0588, 0.5188, 0.58], ["O", 0.8514, 0.2738, 0.2393], ["O", 0.6257, 0.3, 0.4216], ["Y", 0.9503, 0.442, 0.2081], ["O", 0.2826, 0.1497, 0.777], ["O", 0.9508, 0.904, 0.0642], ["O", 0.307, 0.6712, 0.2965], ["O", 0.1358, 0.8065, 0.1871], ["O", 0.5753, 0.6446, 0.1481], ["O", 0.8455, 0.8471, 0.8277], ["O", 0.6565, 0.1673, 0.0026], ["O", 0.8138, 0.1505, 0.5048], ["O", 0.7393, 0.068, 0.759], ["Y", 0.9253, 0.7367, 0.6864], ["Mg", 0.8544, 0.585, 0.4494], ["O", 0.4812, 0.6254, 0.6791], ["Y", 0.966, 0.2631, 0.5833], ["Mg", 0.8105, 0.4713, 0.6582], ["Y", 0.2866, 0.0902, 0.9688], ["O", 0.9108, 0.435, 0.5202], ["O", 0.5967, 0.6897, 0.3869], ["Y", 0.2572, 0.6721, 0.0918], ["Y", 0.8182, 0.8984, 0.2031], ["O", 0.1318, 0.8535, 0.4577], ["O", 0.4371, 0.4714, 0.37], ["O", 0.2206, 0.6022, 0.6421], ["O", 0.1602, 0.4967, 0.4291], ["O", 0.3987, 0.2567, 0.9849], ["O", 0.9682, 0.9813, 0.3155], ["O", 0.5645, 0.8786, 0.8223], ["Y", 0.1837, 0.0038, 0.6926], ["Y", 0.1284, 0.6808, 0.3546], ["Mg", 0.9489, 0.8488, 0.4423], ["Mg", 0.3913, 0.1671, 0.6254], ["O", 0.096, 0.8173, 0.7159], ["O", 0.2975, 0.2592, 0.3311], ["Y", 0.5678, 0.0642, 0.863], ["O", 0.8399, 0.8787, 0.5789], ["Mg", 0.4514, 0.3033, 0.4122], ["O", 0.2218, 0.0284, 0.2726], ["Mg", 0.293, 0.3913, 0.9834], ["Mg", 0.2104, 0.2525, 0.4868], ["Mg", 0.4722, 0.7489, 0.2816], ["Mg", 0.6037, 0.5514, 0.7806], ["O", 0.5242, 0.201, 0.7361], ["O", 0.13, 0.1165, 0.0816], ["O", 0.8258, 0.3023, 0.7164], ["O", 0.8179, 0.7742, 0.3515], ["Mg", 0.8535, 0.0397, 0.6292], ["Y", 0.6978, 0.5197, 0.0314], ["O", 0.1098, 0.3382, 0.1737], ["Mg", 0.4895, 0.5093, 0.2063], ["Mg", 0.131, 0.0222, 0.4176], ["Y", 0.018, 0.5059, 0.9029]]}, "structure_after_r2scan": {"lattice_angstrom": [[11.267, -0.046, -0.218], [-0.046, 11.636, -0.065], [-0.218, -0.065, 11.228]], "sites_fractional": [["Mg", 0.6312, 0.136, 0.3747], ["O", 0.3701, 0.8153, 0.1367], ["O", 0.5918, 0.4053, 0.1738], ["Y", 0.6611, 0.2518, 0.6166], ["O", 0.0883, 0.6833, 0.9494], ["O", 0.4524, 0.9955, 0.988], ["Mg", 0.7395, 0.7765, 0.9488], ["Mg", 0.4643, 0.9423, 0.5233], ["O", 0.6403, 0.3964, 0.9039], ["Mg", 0.3755, 0.0812, 0.3444], ["O", 0.9593, 0.5469, 0.7331], ["O", 0.7578, 0.6315, 0.574], ["Mg", 0.3365, 0.5923, 0.7688], ["Y", 0.2386, 0.4332, 0.2616], ["Y", 0.945, 0.0108, 0.8793], ["O", 0.8791, 0.4351, 0.0083], ["O", 0.156, 0.9646, 0.8835], ["Mg", 0.0827, 0.9709, 0.1577], ["Y", 0.4946, 0.7912, 0.9976], ["O", 0.3291, 0.7109, 0.8978], ["Mg", 0.3007, 0.4815, 0.5265], ["Mg", 0.2214, 0.7672, 0.5858], ["O", 0.3494, 0.8772, 0.6445], ["O", 0.5027, 0.1423, 0.2443], ["Mg", 0.7945, 0.3082, 0.8928], ["Mg", 0.5236, 0.2578, 0.1206], ["O", 0.4257, 0.9117, 0.3588], ["O", 0.0536, 0.1885, 0.4108], ["O", 0.1462, 0.3663, 0.9088], ["O", 0.3582, 0.3234, 0.5737], ["O", 0.8956, 0.1832, 0.9711], ["O", 0.9963, 0.6688, 0.4949], ["Y", 0.5692, 0.5596, 0.5212], ["O", 0.3369, 0.5035, 0.1141], ["Mg", 0.1582, 0.1852, 0.241], ["Mg", 0.2432, 0.3247, 0.7509], ["O", 0.0885, 0.5644, 0.1785], ["O", 0.1275, 0.3488, 0.6219], ["O", 0.7375, 0.0658, 0.2474], ["Mg", 0.4898, 0.7913, 0.7036], ["Mg", 0.7108, 0.3736, 0.3031], ["O", 0.8198, 0.6979, 0.0919], ["Mg", 0.9848, 0.7519, 0.0669], ["O", 0.5995, 0.8574, 0.5885], ["O", 0.6381, 0.4373, 0.6529], ["O", 0.2546, 0.0901, 0.5283], ["Mg", 0.4952, 0.3058, 0.8664], ["Mg", 0.8892, 0.1374, 0.3469], ["O", 0.3791, 0.4353, 0.8247], ["O", 0.005, 0.0811, 0.6836], ["Mg", 0.7131, 0.6725, 0.2499], ["Mg", 0.2704, 0.8657, 0.2817], ["Mg", 0.1798, 0.7983, 0.8591], ["Mg", 0.7208, 0.8766, 0.7179], ["O", 0.6287, 0.6418, 0.9093], ["Mg", 0.7905, 0.173, 0.1123], ["O", 0.6601, 0.8911, 0.0729], ["O", 0.7931, 0.5239, 0.2852], ["Mg", 0.0547, 0.2539, 0.0136], ["Mg", 0.7104, 0.782, 0.4856], ["Mg", 0.5715, 0.0288, 0.1341], ["O", 0.5042, 0.1152, 0.5006], ["Mg", 0.0661, 0.5094, 0.5743], ["O", 0.8408, 0.2773, 0.2423], ["O", 0.622, 0.3085, 0.4279], ["Y", 0.9454, 0.4337, 0.1991], ["O", 0.2847, 0.1569, 0.7757], ["O", 0.9416, 0.9234, 0.0551], ["O", 0.3037, 0.6785, 0.3033], ["O", 0.1174, 0.8017, 0.183], ["O", 0.5629, 0.654, 0.1489], ["O", 0.8537, 0.8224, 0.8294], ["O", 0.6392, 0.1623, 0.0269], ["O", 0.7976, 0.1484, 0.5008], ["O", 0.7652, 0.0373, 0.7649], ["Y", 0.9387, 0.7298, 0.6832], ["Mg", 0.8561, 0.579, 0.4427], ["O", 0.4794, 0.6234, 0.6768], ["Y", 0.9616, 0.2619, 0.5855], ["Mg", 0.8122, 0.4743, 0.6569], ["Y", 0.2909, 0.0919, 0.9649], ["O", 0.9041, 0.4313, 0.5138], ["O", 0.5948, 0.6865, 0.3829], ["Y", 0.2476, 0.6757, 0.093], ["Y", 0.8168, 0.9026, 0.1986], ["O", 0.1441, 0.8482, 0.4417], ["O", 0.4237, 0.4762, 0.3901], ["O", 0.2269, 0.5983, 0.6292], ["O", 0.1553, 0.4897, 0.4179], ["O", 0.3943, 0.2598, 0.0012], ["O", 0.9682, 0.9813, 0.3189], ["O", 0.592, 0.8596, 0.8334], ["Y", 0.1859, 0.0046, 0.6898], ["Y", 0.1203, 0.6706, 0.344], ["Mg", 0.956, 0.8439, 0.4371], ["Mg", 0.3952, 0.1655, 0.6325], ["O", 0.1076, 0.8174, 0.7008], ["O", 0.2944, 0.2598, 0.3329], ["Y", 0.5996, 0.0487, 0.8719], ["O", 0.8494, 0.871, 0.5745], ["Mg", 0.4475, 0.3072, 0.4201], ["O", 0.2174, 0.0269, 0.2715], ["Mg", 0.3084, 0.4012, 0.9804], ["Mg", 0.2065, 0.2523, 0.4899], ["Mg", 0.4673, 0.7603, 0.2858], ["Mg", 0.5747, 0.5212, 0.7923], ["O", 0.5368, 0.1864, 0.7514], ["O", 0.1319, 0.1173, 0.0731], ["O", 0.829, 0.3084, 0.722], ["O", 0.8167, 0.7779, 0.3438], ["Mg", 0.8511, 0.0326, 0.6145], ["Y", 0.6889, 0.5254, 0.0442], ["O", 0.0987, 0.3274, 0.1699], ["Mg", 0.4815, 0.5253, 0.2249], ["Mg", 0.1251, 0.0226, 0.4147], ["Y", 0.0232, 0.5112, 0.9069]]}, "run_times": ["r²SCAN and HSE06 on the channel's crystal in our DFT code (8 atoms): 8 s on 16 vCPUs (Intel Xeon).", "melt, quench and vibrations of the glass with PET-MAD, 6 runs (116 atoms): 1,567 to 2,259 s each on 4 vCPUs (AMD EPYC).", "r²SCAN relaxation of the glass in our DFT code, 6 runs (116 atoms): 139 to 597 s each on 16 vCPUs (AMD EPYC, Intel Xeon).", "levels of the glass in our DFT code, once with HSE06 and twice with dielectric-dependent PBE0, 6 runs (116 atoms): 293 to 658 s each on 16 vCPUs (AMD EPYC, Intel Xeon).", "melt and quench of the insulator on the channel with PET-MAD, 10 runs (294 atoms): 910 to 2,011 s each on 16 vCPUs (AMD EPYC, Intel Xeon).", "r²SCAN relaxation of the stack in our DFT code, 10 runs (390 atoms): 191 to 438 s each on 16 vCPUs (AMD EPYC, Intel Xeon)."]}